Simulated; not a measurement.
{"formula": "Hf5Ga2Sb", "space_group": "I4/mcm", "property": "orbital make-up of the electronic states", "method": {"name": "r²SCAN, with Löwdin's projections of the states", "program": "our DFT code", "known_error": "In our tests on 61 crystals, our DFT code and VASP agreed within 0.05 eV on a centre and 1 point on a share nine times in ten, but another choice of orbitals often changes a share by 10 to 60% of itself, and typically moves a centre by 0.1 eV, or by 0.3 for an early metal's d and 0.7 for a metal's p."}, "notes": ["Our DFT code projects the states on free atoms' orbitals, made orthogonal by Löwdin's method, and our own script averages over energy, so counts and shares are approximate.", "A shell's centre is the mean energy of the middle 80% of its filled states, over all its element's atoms, and its marks are the means around their 10% and 90% points. Its count includes its share of the bonds, so a formally empty shell has one too.", "Energies are from the Fermi level, and states are counted down to −17 eV. A shell may have gaps between its marks, so its centre is a mean and needn't be a level. Weight in a distant band can pull a mark far out, and the centre too.", "Densities of states are of both spins, and are converged to about 5%, except beside narrow peaks and in dips. Those at the Fermi level are averaged over about 0.1 eV, so beside a steep edge they take in its tail.", "The rest of the states lies in shells that aren't named, such as most elements' outer s, or in no orbital, as between the atoms. Most metals' empty p shells aren't projected on, so their neighbours' counts and shares take in part of that weight.", "These states are calculated without spin–orbit coupling, which would split Hf 5d and Sb 5p."], "values": {"filled_shells": {"Hf 5d": {"electrons_per_atom": 3.1, "centre_eV": -1.71, "lower_mark_eV": -5.5, "upper_mark_eV": -0.2}, "Ga 4s": {"electrons_per_atom": 1.1, "centre_eV": -6.74, "lower_mark_eV": -8.4, "upper_mark_eV": -3.3}, "Ga 4p": {"electrons_per_atom": 2.4, "centre_eV": -2.45, "lower_mark_eV": -6.0, "upper_mark_eV": -0.7}, "Sb 5s": {"electrons_per_atom": 1.4, "centre_eV": -10.58, "lower_mark_eV": -11.0, "upper_mark_eV": -7.7}, "Sb 5p": {"electrons_per_atom": 3.5, "centre_eV": -3.94, "lower_mark_eV": -5.5, "upper_mark_eV": -1.9}}, "states_at_the_fermi_level_per_eV_per_atom": 0.86, "mean_states_per_eV_per_atom_in_ranges_from_the_fermi_level": {"−1.5 to 0 eV": 0.84, "−0.3 to 0 eV": 1.04, "0 to 0.3 eV": 0.8, "0 to 1.5 eV": 0.45}, "shares_at_the_fermi_level_percent": {"Hf 5d": 86, "Ga 4p": 7, "Sb 5p": 1, "the rest": 5}, "states_at_the_fermi_level_per_eV_per_atom_of_its_element": {"Hf 5d": 1.18, "Ga 4s": 0.012, "Ga 4p": 0.25, "Sb 5s": 0.012, "Sb 5p": 0.078}}, "structure": {"cell": {"a": 7.16, "c": 12.46}, "sites": [["Hf", "4c", 0, 0, 0], ["Hf", "16l", 0.1576, 0.6576, 0.1497], ["Ga", "8h", 0.3626, 0.8626, 0], ["Sb", "4a", 0, 0, 0.25]], "relaxed_in": "r²SCAN", "starting_structure": "a calculated one from the Alexandria database"}, "ground_state": {"method": "r²SCAN", "program": "our DFT code", "energy_above_hull_meV_per_atom": 36, "magnetic_order": "none"}, "notes_on_the_results": {"notes": ["Within 1.5 eV of the Fermi level the density of states, per eV and atom and averaged over about 0.1 eV, is highest (1.42) at −0.45 eV. It stays above half of that from −0.72 to +0.28 eV. Within 1.5 eV of the Fermi level it is lowest (0.17) at +1.25 eV."]}, "run_times": {"this_property": ["Our DFT code, r²SCAN single point with density of states (16 atoms, 6×6×6 k-mesh, 11×11×11 k-mesh for the density of states): 75 s on 16 vCPUs (Intel Xeon)."]}}